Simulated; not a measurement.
{"formula": "Li4MnSc3S8", "space_group": "R-3m", "property": "magnetic ground state among collinear orders", "method": {"name": "r²SCAN", "program": "dft", "known_error": "On metals of V to Ni other than oxides and halides in our tests, it told rightly whether a magnet has a net moment or is an antiferromagnet in 82 of 96, made strong magnets' net moments 14% too large on average, and gave moments to 13 of 22 that have no magnetic order. Its competing phases and elements may have used any of our builds. Put on one zero, their energies agreed within 0.13 meV per atom in nine of ten, but about one magnetic run in fifty ended in another state."}, "notes": ["The moments are spins alone, and a site's is that within a sphere whose radius is about 0.4 of its atom's shortest bond.", "The polarisation is averaged over about 0.1 eV.", "Without a U, r²SCAN can turn an insulating sulfide or selenide with moments into a metal, as r²SCAN did GaV₄S₈ in our tests, though most such metals had no gap in HSE06 either.", "r²SCAN can give a metal moments that are too large, or that the real one lacks, and can choose the wrong order."], "caution": "Some of these results are doubtful; see the notes after them.", "values": {"magnetic_order": "ferromagnetic", "kind_of_order_is_decided_in_this_method": true, "net_moment_μB_per_formula_unit": 4.0, "magnetisation_T": 0.17, "site_moments_μB": {"Mn": 3.86}, "spin_polarisation_at_fermi_level_percent": 100, "whole_band_gap_of_the_insulating_spin_eV": 1.79, "list_of_orders": [{"order": "parallel spins", "energy_meV_per_magnetic_atom": 0}, {"order": "spins opposed in none of the Mn–Mn pairs at 7.30 Å and half at 7.39 Å", "energy_meV_per_magnetic_atom": 9.7}, {"order": "spins opposed in none of the Mn–Mn pairs at 7.30 Å and all at 7.39 Å", "energy_meV_per_magnetic_atom": 23}, {"order": "spins opposed in 2/3 of the Mn–Mn pairs at 7.30 Å and 1/3 at 7.39 Å", "energy_meV_per_magnetic_atom": 59}]}, "structure": {"cell": {"a": 7.304, "c": 18.192}, "sites": [["Li", "3a", 0, 0, 0], ["Li", "9e", 0.5, 0, 0], ["Mn", "3b", 0, 0, 0.5], ["Sc", "9d", 0.5, 0, 0.5], ["S", "6c", 0, 0, 0.247], ["S", "18h", 0.1625, 0.8375, 0.579]], "relaxed_in": "r²SCAN", "starting_structure": "a calculated one from the Alexandria database"}, "ground_state": {"method": "r²SCAN", "program": "dft", "energy_above_hull_meV_per_atom": 20}, "notes_on_the_results": {"notes": ["By their coarse meshes of k-points, the list's energies can be several meV off.", "This is the lowest state found from seven collinear starts. The list's distances and energies, per Mn, are from rougher runs with fewer k-points, on the structure relaxed from parallel spins. With the full k-points, and relaxed only where that promised a gain, the best other state of short period (spins opposed in none of the pairs at 7.30 Å and all at 7.39 Å) lies 24 meV per Mn higher. An order that turns over less often, as with two layers up and two down, or unevenly, as with one spin in four, lies closer to parallel spins, at +11.7 meV per Mn with the full k-points, but isn't counted as the best other state. The list leaves out further states, from +87 up.", "The Mn ions lie on a symmetry axis and, by a rough count from the net moment, may have their d level partly filled. Uniform strains that split it led to no clearly lower state, but no run started from a Jahn–Teller distortion that alternates from ion to ion. So r²SCAN could have missed a gap that needs such a distortion, or an order of the orbitals or charges.", "The ground state's Fermi level lies about 0.5 eV below a gap of about 0.7 eV, with 1 hole between them for every 16 atoms. It is a half-metal, with its gap in the minority spin."]}}